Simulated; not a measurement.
{"formula": "AgGaSe2", "space_group": "I-42d", "property": "point defect", "of": {"defect": "Se vacancy"}, "method": {"name": "r²SCAN+rVV10 supercell at one k-point, searched from several starting structures in PBEsol, corrected for its size, and set against HSE06's band edges", "program": "VASP 6.6.1, with our DFT code for the band edges and the permittivity, and pydefect 0.10.1 for the correction", "known_error": "Seven anion vacancies' levels were 0.6 eV from measured ones on average; formation energies were 0.5 eV off for Schottky and Frenkel pairs, nearly all in halides, and a like calculation of neutral oxygen vacancies was 0.8 eV off."}, "notes": ["The remaining notes are on the crystal's structure and ground state.", "r²SCAN+rVV10 puts Cu's and Ag's filled d levels too high, so such a compound's gap is typically 0.6 to 1.1 eV too narrow, and can close."], "caution": "Some of these results are doubtful; see the notes after them.", "structure": {"cell": {"a": 5.989, "c": 10.916}, "sites": [["Ag", "4a", 0, 0, 0], ["Ga", "4b", 0, 0, 0.5], ["Se", "8d", 0.2813, 0.25, 0.125]], "relaxed_in": "r²SCAN+rVV10", "starting_structure": "a calculated one from the Open Quantum Materials Database"}, "values": {"host_band_gap_eV": 1.44, "stable_charges": [2, 0, -1], "transition_levels": [{"charges": "+2/0", "above_valence_band_eV": 0.27, "below_conduction_band_eV": 1.17}, {"charges": "0/-1", "above_valence_band_eV": 1.08, "below_conduction_band_eV": 0.36}], "formation_energy_with_fermi_level_at_valence_band_top_eV": {"+2": 1.23, "0": 1.77, "-1": 2.85, "-2": 4.31}, "formation_energy_with_fermi_level_in_mid_gap_eV": 1.77, "growth_for_these_energies": {"favours_the_defect": "most", "chemical_potentials_from_elements_at_0_K_eV": {"Se": -0.65}, "in_equilibrium_with": ["elemental Ag", "solid Ga₂Se₃ from the Materials Project"]}, "opposite_growth": {"chemical_potentials_from_elements_at_0_K_eV": {"Se": 0.0}, "in_equilibrium_with": ["elemental Se"], "adds_to_formation_energy_eV": 0.65}, "unpaired_electrons": {"+2": 0, "0": 0, "-1": 1}, "capture_of_a_carrier": {"charge_before": -1, "captures": "hole", "zero_phonon_line_eV": 1.08, "relaxation_energy_eV": 0.21, "mean_phonon_energy_meV": 19, "huang_rhys_factor": 11.1, "classical_barrier_to_nonradiative_capture_eV": 0.92, "emission_peak_if_radiative_eV": 0.87, "emission_width_at_300_K_eV": 0.25}}, "ground_state": {"method": "r²SCAN+rVV10", "program": "our DFT code", "energy_above_hull_meV_per_atom": 0, "magnetic_order": "none"}, "notes_on_the_results": {"notes": ["Charges from +2 to −2 were calculated, in a supercell of 48 atoms whose images lie 10.9 Å apart. There, at one mean-value k-point, away from Γ, VASP relaxed 14 defect structures with PBEsol, and then, with r²SCAN+rVV10, the best at each charge that the defect held. A relaxation stops, often at its first step in the second functional, once it is predicted to gain under 4 meV more in the first or 8 meV in the second, and that gain is counted. One that runs out of steps may have up to 50 meV left. The size correction (after Kumagai and Oba) uses a static permittivity of 10.4. Of two sites it is on the one that is lowest at a charge of +2, by 0.02 eV in PBEsol. Its other charges were started only there, and on another site its levels may differ.", "Aligned by the mean electrostatic potential, HSE06's valence-band top lies 0.35 eV below r²SCAN+rVV10's, and its conduction-band bottom 0.27 eV above r²SCAN+rVV10's, whose gap is 0.82 eV with the supercell's settings. Unless it is said below, a deep level stays put while those edges move, so its depth changes by that edge's shift.", "The level (+2/0) takes more than one electron at once (negative U), and there the charge +1 lies 0.72 eV higher with its electron self-trapped (and its self-interaction taken out).", "At a charge of +2, its 2 nearest Ga (at first 2.41 Å away) move about 0.8 Å outwards, and its 2 nearest Ag (at first 2.63 Å away) move about 0.65 Å outwards. At a charge of 0, one Ag atom nearby moves 1.3 Å towards the site, and then has 1 Ag at 2.70 Å, 2 Se at 2.79 to 2.89 Å and 2 Ga at 2.82 Å, while one other Ag atom moves 1.1 Å towards the site. At a charge of −1, with one unpaired electron and 45% of the atoms' spin on two Ga and one Se, one Ag atom nearby moves 1.3 Å towards the site, and then has 1 Ag at 2.70 Å, 2 Ga at 2.73 to 2.82 Å and 2 Se at 2.76 to 2.95 Å, while one other Ag atom moves 1.2 Å towards the site.", "At a charge of −1 the defect can capture a hole from the valence-band top, which frees 1.08 eV. The atoms then move, by 5.5 amu^½ Å in mass-weighted distance, and give 0.21 eV to phonons, so the emission peaks at 0.87 eV. Of that relaxation, 0.05 eV is the correction for the cell's size, mostly for the ions' polarisation beyond it. The motion and its forces are only those within the cell. By the forces that set off that motion, the phonons' mean energy is 19 meV, and so the Huang–Rhys factor is 11. That makes the band 0.15 eV wide at half its height in the cold, and 0.25 eV at 300 K. The two states' parabolas cross 0.92 eV up, which is the classical barrier to capture without light. Any error in HSE06's gap passes into these energies. Stiff modes rule the phonons' mean energy, so the Huang–Rhys factor is a lower bound. In our tests in GaN, this method's emission peaks were 0.15 to 0.9 eV too low.", "That near the valence-band top, and at so high a charge, (+2/0) may not lie in the gap at all, given the error of the correction for the cell's size.", "With the Fermi level at the valence-band top, the formation energy is 2.22 eV at a charge of +1. By these runs that charge is never stable.", "The level (+2/0) lies inside r²SCAN's own valence band, and would leave the gap if it moved with that edge to HSE06's. Only the nearest neighbours are listed, so longer bonds may be left out.", "The remaining notes are on the crystal's structure and ground state.", "The crystal's relaxation began in space group Cc with 8 atoms in the primitive cell, and ended within 0.03 Å of the higher symmetry of space group I-42d.", "An estimate puts this formula's other structure higher. It rests on a stored DFT result in our DFT code's r²SCAN+rVV10."]}, "run_times": {"this_property": ["Our DFT code, r²SCAN single point, 2 runs (8 atoms): 10 s (60 k-points) and 26 s (200 k-points) on 4 vCPUs (AMD EPYC).", "Our DFT code, r²SCAN single point with band energies (8 atoms, 120 k-points, bands at 172 k-points): 15 s on 16 vCPUs (AMD EPYC).", "Our DFT code, r²SCAN single point with band energies, 2 runs (8 atoms): 17 s (5×5×5 k-mesh, bands at 4 k-points) and 19 s (120 k-points, bands at 5 k-points) on 4 vCPUs (AMD EPYC).", "Our DFT code, HSE06 single point with band energies (8 atoms, 75 k-points, bands at 3 k-points): 1.8 min on 16 vCPUs (AMD EPYC).", "Our DFT code, r²SCAN DFPT Γ-point phonons, permittivity and Born charges with their ground state (8 atoms, 120 k-points, further k-points of its own for the field's response): 1.8 min on 16 vCPUs (AMD EPYC).", "pydefect, finite-size charge corrections, 20 runs: 2 to 3 s each on 4 vCPUs, summing to 49 s.", "Its runs, timed or not, include those on the perfect crystal, and any on an element, but not those behind its hull of competing phases."]}}